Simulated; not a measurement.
{"formula": "RuGa3", "space_group": "P4_2/mnm", "property": "surface energy and band edges", "of": {"face": "(1 1 1)", "terminations": ["2 Ga, with Ru at 0.32 Å beneath it as cut", "Ga, with 2 Ga at 0.17 Å beneath it as cut"]}, "method": {"name": "r²SCAN on a slab, with HSE06 for the band edges that are marked so", "program": "dft", "known_error": "In our tests on ten faces, ionisation energies were on average 0.4 eV off in HSE06 and 0.8 in r²SCAN, and up to 1.1 and 1.7 too low (MgO), and seven faces' affinities 0.3 and 0.4 eV off on average, and up to 0.9 and 1.2; the surface energy is untested."}, "notes": ["The band edges given are the crystal's own.", "The surface stress is rough: in our test on one face of a metal, it went from 0.8 to 1.9 N/m with the mesh and the thickness.", "The cut breaks 21.5 Ga–Ga (2.82 to 3.15 Å), 12.1 Ru–Ga (2.43 to 2.57 Å) and 1.3 Ru–Ru (2.92 Å) bonds per nm², for the two new faces together.", "The slab's two sides differ, so its energy and stress are their means, and any pair of numbers is in the order of the terminations.", "The slab is bare and stoichiometric. A learned potential (PET-OMat) chose its cut and starting positions, from which r²SCAN relaxed it, with its middle held. A reconstruction may have been missed.", "The remaining notes are on the crystal's structure and ground state.", "In an intermetallic compound, boride, carbide or silicide of a transition metal, the gap in r²SCAN can be too wide as well as too narrow."], "caution": "Some of these results are doubtful; see the notes after them.", "structure": {"cell": {"a": 6.461, "c": 6.727}, "sites": [["Ru", "4f", 0.1598, 0.1598, 0], ["Ga", "4c", 0, 0.5, 0], ["Ga", "8j", 0.3455, 0.3455, 0.2655]], "relaxed_in": "r²SCAN", "starting_structure": "a measured one from the Crystallography Open Database", "slab": {"atoms": 80, "thickness_A": 18.9, "surface_cell": {"a": 9.14, "b": 9.33, "gamma": 60.7}}}, "values": {"mean_surface_energy_J_per_m2": 1.38, "ionisation_energy_eV": [4.6, 4.69], "electron_affinity_eV": [4.02, 4.11], "ionisation_energy_hse06_eV": [4.61, 4.74], "electron_affinity_hse06_eV": [3.81, 3.94], "work_function_eV": [4.47, 4.56], "mean_tensile_surface_stress_averaged_over_directions_N_per_m": 1.3, "outer_atoms_move_out_from_slab_middle_A": [{"Ga": -0.27}, {"Ga": 0.12}]}, "ground_state": {"method": "r²SCAN", "program": "dft", "energy_above_hull_meV_per_atom": 0, "magnetic_order": "none"}, "notes_on_the_results": {"notes": ["The slab has no gap, because its faces have states of their own or charge passes between them. Moments or a larger reconstruction could open a gap and lower the energy.", "The band edges in HSE06 rest on its gap for the crystal, of 0.80 eV. In our tests on eight semiconductors of Ru or Ir, HSE06's gaps were 0.3 eV wider than measured on average, and r²SCAN's were the nearer in six.", "HSE06 was run on a mesh that is coarse for a slab with no gap, so its band edges are less sure.", "Another cut of this face gives 1.39 J/m²."]}, "run_times": {"this_property": ["The learned potential PET-OMat, first guess at the structure, which DFT may not use (16 atoms): 9 s on 4 vCPUs (AMD EPYC).", "The learned potential PET-OMat, screening and relaxations of candidate slabs, 3 runs (at most 128 atoms): from 49 s (1 face) to 6.5 min (13 faces) on 16 vCPUs, summing to 10 min.", "r²SCAN single point, 27 runs: from 12 s (32 atoms, 75 k-points) to 8.6 min (160 atoms, 24 k-points, cell with vacuum) on 16 vCPUs, summing to 65 min.", "r²SCAN single point, 3 runs: from 13 s (16 atoms, 5×5×5 k-mesh) to 46 s (32 atoms, 16 k-points, cell with vacuum) on 4 vCPUs (AMD EPYC), summing to 98 s.", "r²SCAN single point, 4 runs: from 17 s (16 atoms, 648 k-points) to 2.2 min (96 atoms, 24 k-points, cell with vacuum) on 16 vCPUs (AMD EPYC), summing to 4.4 min.", "r²SCAN single point (32 atoms, 432 k-points): 5 s on one H100 GPU.", "r²SCAN relaxation in a fixed cell (48 atoms, 9 k-points, cell with vacuum, 9 steps): 6.4 min on 4 vCPUs (Intel Xeon).", "r²SCAN relaxation in a fixed cell (48 atoms, 16 k-points, cell with vacuum, 6 steps): 50 s on 16 vCPUs (AMD EPYC).", "r²SCAN relaxation in a fixed cell, 2 runs (96 atoms, cell with vacuum): 7 s (6 k-points, 9 steps) and 8 s (12 k-points, 6 steps) on one H100 GPU.", "r²SCAN relaxation in a fixed cell, 14 runs (cell with vacuum): from 37 s (32 atoms, 16 k-points, 8 steps) to 8.4 min (96 atoms, 18 k-points, 8 steps) on 16 vCPUs (AMD EPYC), summing to 49 min.", "HSE06 single point with band energies (16 atoms, 54 k-points, bands at 5 k-points): 33 s on 16 vCPUs (AMD EPYC).", "r²SCAN single point with band energies, 2 runs (16 atoms, bands at 1 k-point): 10 s (5×5×5 k-mesh) and 11 s (54 k-points) on 4 vCPUs (AMD EPYC).", "HSE06 single point, 5 runs (cell with vacuum): from 2.3 min (32 atoms, 16 k-points) to 13 min (64 atoms, 8 k-points) on 16 vCPUs (AMD EPYC), summing to 43 min.", "Together these used 47 vCPU-hours and 20 s of an H100.", "These runs were for 6 cuts of its faces together."]}}